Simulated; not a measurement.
{"formula": "PtAlIrO6", "space_group": "P-31c", "property": "magnetocrystalline anisotropy and orbital moments", "method": {"name": "r²SCAN with spin–orbit coupling, by second variation with a local stand-in for r²SCAN's exchange–correlation kernel in the spins' response", "program": "dft", "known_error": "On 20 ferromagnetic metals in our tests, given their measured structures and orders, it had the measured easy direction for 15 and the anisotropy constant within a factor of two for 10, but another order can reverse its sign."}, "notes": ["These values belong to the calculated collinear order, which may well not be the real one, and another order would have others.", "The finest k-mesh has 2,560 points, with 105 empty bands and a smearing of 0.1 eV.", "The remaining notes are on the crystal's structure and ground state.", "Without a U, r²SCAN can turn an insulating oxide or halide with moments into a metal.", "The magnetic orders were compared without spin–orbit coupling, which is strong on Ir, and can change which is lowest.", "r²SCAN can give a metal moments that are too large, or that the real one lacks, and can choose the wrong order."], "caution": "The crystal's structure or ground state is in some doubt; see the notes after the results.", "values": {"anisotropy_constant_MJ_per_m3": null}, "structure": {"cell": {"a": 4.941, "c": 8.453}, "sites": [["Pt", "2b", 0, 0, 0], ["Al", "2c", "1/3", "2/3", 0.25], ["Ir", "2d", "2/3", "1/3", 0.25], ["O", "12i", 0.0119, 0.3519, 0.1283]], "relaxed_in": "r²SCAN", "starting_structure": "a calculated one from the Alexandria database"}, "ground_state": {"method": "r²SCAN", "program": "dft", "energy_above_hull_meV_per_atom": 84, "magnetic_order": "ferromagnetic"}, "notes_on_the_results": {"notes": ["None of the figures below is given as a value, since it is an oxide or a halide that comes out as a metal, which is often false and then spoils the anisotropy.", "Spin–orbit coupling is added to the collinear state by second variation. In r²SCAN the spin moments within atomic spheres are Pt 0.09, Ir 0.66, O 0.15 μB. The net spin moment gives μ₀M = 0.26 T.", "The easy axis comes out as c. Spins at right angles to it, along [1 −1 0], cost 28.20 meV per magnetic atom more, so K = 50.55 MJ/m³, to within about 2.54 from the k-points and their smearing.", "Orbital moments within atomic spheres, in second variation, with the spins along c and then along [1 −1 0], and positive where parallel to the atom's spin: Pt 0.003 and 0.036; Ir 0.101 and 0.138; O 0.010 and 0.012 μB.", "The remaining notes are on the crystal's structure and ground state.", "The Ir ions lie on a symmetry axis and, by a rough count from the net moment, may have their d level partly filled. Uniform strains that split it led to no clearly lower state, but no run started from a Jahn–Teller distortion that alternates from ion to ion. So r²SCAN could have missed a gap that needs such a distortion, or an order of the orbitals or charges.", "Spin–orbit coupling takes the ground state's density of states at the Fermi level from 0.33 to 0.26 per eV per atom."]}, "run_times": {"this_property": ["r²SCAN single point with force-theorem magnetic anisotropy, 2 runs (18 atoms, 320 k-points, spin-polarised): 23 s and 3.3 min (2,560-point k-mesh for the non-self-consistent bands) on 16 vCPUs.", "pymatgen, Ewald sums of magnetic dipoles: 1 s on 4 vCPUs (AMD EPYC).", "Together these used 59 vCPU-minutes."]}}